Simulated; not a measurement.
{"formula": "Hg(NO3)I", "space_group": "Pnma", "property": "surface energy and band edges", "of": {"face": "(0 1 3)", "termination": "half a plane of I, with half a plane of O at 0.20 Å, half a plane of O at 0.47 Å, half a plane of N at 0.84 Å, half a plane of O at 1.25 Å, half a plane of Hg at 1.39 Å, half a plane of Hg at 1.68 Å, half a plane of O at 1.82 Å, half a plane of N at 2.24 Å, half a plane of O at 2.61 Å, half a plane of O at 2.88 Å, half a plane of I at 3.08 Å and I at 3.27 Å beneath it as cut"}, "method": {"name": "r²SCAN+rVV10 on a slab, with HSE06 for the band edges that are marked so", "program": "dft", "known_error": "In our tests on ten faces, ionisation energies were on average 0.4 eV off in HSE06 and 0.8 in r²SCAN, and up to 1.1 and 1.7 too low (MgO), and seven faces' affinities 0.3 and 0.4 eV off on average, and up to 0.9 and 1.2; the surface energy is untested."}, "notes": ["The band edges are the crystal's own, and leave out the face's states in the gap.", "Layers, chains or molecules can stay where the learned potential left them, with forces under the limit, so the outer atoms' moves are unsure.", "The cut isn't flat, but goes round some atoms.", "The slab is bare and stoichiometric. A learned potential (PET-OMat) chose its cut and starting positions, from which r²SCAN+rVV10 relaxed it, with its middle held. A reconstruction may have been missed.", "The values leave out spin–orbit coupling.", "The remaining notes are on the crystal's structure and ground state.", "The gap in r²SCAN+rVV10 is typically 20 to 30% too narrow, by our tests."], "caution": "Some of these results are doubtful; see the notes after them.", "structure": {"cell": {"a": 7.268, "b": 5.248, "c": 12.547}, "sites": [["Hg", "4c", 0.0949, 0.25, 0.2351], ["N", "4c", 0.071, 0.25, 0.845], ["I", "4c", 0.3727, 0.25, 0.0932], ["O", "4c", 0.4376, 0.25, 0.72], ["O", "8d", 0.1354, 0.0423, 0.8765]], "relaxed_in": "r²SCAN+rVV10", "starting_structure": "a calculated one from the Materials Project", "slab": {"atoms": 144, "thickness_A": 19.6, "surface_cell": {"a": 7.27, "b": 20.13, "gamma": 90.0}}}, "values": {"surface_energy_J_per_m2": 0.25, "ionisation_energy_eV": 7.23, "electron_affinity_eV": 4.49, "ionisation_energy_hse06_eV": 7.76, "electron_affinity_hse06_eV": 4.14, "gap_at_face_eV": 2.2, "filled_surface_states_above_valence_top_eV": 0.54, "tensile_surface_stress_averaged_over_directions_N_per_m": -0.1, "outer_atoms_move_out_from_slab_middle_A": {"I": -0.23}}, "ground_state": {"method": "r²SCAN+rVV10", "program": "dft", "energy_above_hull_meV_per_atom": 0, "magnetic_order": "none"}, "notes_on_the_results": {"notes": ["The gap at the face isn't converged with thickness: a thinner slab's is at most 1.84 eV.", "The cut breaks 5.5 Hg–O (2.64 to 2.67 Å) bonds per nm², besides 2.7 Hg–O (3.06 Å) contacts, for the two new faces together.", "Another cut of this face, which the learned potential puts about as low or lower, wasn't calculated to the end or failed a check."]}, "run_times": {"this_property": ["The learned potential PET-OMat, first guess at the structure, which DFT may not use (24 atoms): 10 s on 4 vCPUs (AMD EPYC).", "The learned potential PET-OMat, screening and relaxations of candidate slabs, 3 runs (at most 128 atoms): from 5.4 min (1 face) to 21 min (14 faces) on 16 vCPUs (AMD EPYC), summing to 32 min.", "r²SCAN+rVV10 relaxation in a fixed cell, 7 runs (cell with vacuum): from 21 s (24 atoms, 12 k-points, 5 steps) to 4.2 min (144 atoms, 3 k-points, 9 steps) on 16 vCPUs (Intel Xeon), summing to 15 min.", "r²SCAN+rVV10 single point, 5 runs (24 atoms): from 15 s (6 k-points, cell with vacuum) to 25 s (12 k-points, cell with vacuum) on 4 vCPUs (Intel Xeon), summing to 98 s.", "r²SCAN+rVV10 single point, 7 runs (cell with vacuum): from 22 s (48 atoms, 12 k-points) to 82 s (144 atoms, 3 k-points) on 16 vCPUs (Intel Xeon), summing to 5.6 min.", "r²SCAN+rVV10 single point with band energies, 3 runs (cell with vacuum): from 63 s (48 atoms, 12 k-points, bands at 22 k-points) to 3.8 min (144 atoms, 3 k-points, bands at 11 k-points) on 16 vCPUs (Intel Xeon), summing to 7.2 min.", "r²SCAN+rVV10 single point with band energies, 2 runs (24 atoms, bands at 1 k-point): 16 s (18 k-points) and 21 s (30 k-points) on 4 vCPUs (Intel Xeon).", "HSE06 single point with band energies (24 atoms, 30 k-points, bands at 3 k-points): 32 s on 32 vCPUs (AMD EPYC).", "HSE06 single point, 2 runs (cell with vacuum): 24 s (24 atoms, 6 k-points) and 2.0 min (96 atoms, 2 k-points) on 16 vCPUs.", "Together these used 17 vCPU-hours.", "These runs were for 4 cuts of its faces together."]}}